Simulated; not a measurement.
{"formula": "Rb2KAg3As2", "space_group": "R-3m", "property": "refractive index and optical absorption", "method": {"name": "r²SCAN+rVV10 by independent particles, moved to HSE06's gap, without excitons, local fields, phonons or spin–orbit coupling", "program": "dft", "known_error": "In our tests on 54 crystals with direct gaps over 1.2 eV, it missed the refractive index measured below the gap by 3% on average, while Abbe numbers were about a quarter too high, and absorption near the edge was often only half the measured."}, "notes": ["The onsets share the error of HSE06's gap. In our tests on 80 compounds of Cu or Ag, HSE06 missed the measured gap by 0.35 eV on average, and was usually too narrow.", "Coordinates of k are in the reciprocal axes of the conventional cell.", "The remaining notes are on the crystal's structure and ground state.", "The gap in r²SCAN+rVV10 is typically 20 to 30% too narrow, by our tests."], "caution": "Some of these results are doubtful; see the notes after them.", "values": {"refractive_index_at_long_wavelengths": 2.7, "electronic_permittivity": 7.31, "refractive_index_at_589_nm": 3.38, "refractive_index_at_589_nm_by_polarisation": {"across c": 3.53, "along c": 3.09}, "birefringence_at_long_wavelengths": 0.063, "birefringence_at_589_nm": 0.432, "abbe_number": null, "onset_of_direct_absorption_at_1_per_μm_eV": 1.93, "onset_above_band_gap_eV": 0.03, "onset_of_direct_absorption_at_10_per_μm_eV": 2.4, "direct_absorption_at_589_nm_per_μm": 4.7, "efficiency_of_an_ideal_solar_cell_0.5_μm_thick_by_direct_absorption_percent": 23.6}, "structure": {"cell": {"a": 6.077, "c": 21.547}, "sites": [["Rb", "6c", 0, 0, 0.4093], ["K", "3a", 0, 0, 0], ["Ag", "9d", 0.5, 0, 0.5], ["As", "6c", 0, 0, 0.2525]], "relaxed_in": "r²SCAN+rVV10", "starting_structure": "a calculated one from the Open Quantum Materials Database"}, "ground_state": {"method": "r²SCAN+rVV10", "program": "dft", "energy_above_hull_meV_per_atom": 28, "magnetic_order": "none"}, "notes_on_the_results": {"notes": ["Every transition is moved up by 0.37 eV, which makes the least direct gap 1.92 eV, as in HSE06. The band gap in HSE06 is 1.90 eV, and without phonons nothing is absorbed between the two.", "The transition across r²SCAN+rVV10's least direct gap, at the zone-boundary point k = (0, 0, 1.5), is allowed: its Kane energy 2|p|²/m is 3.51 eV, as a mean over polarisations (5.3 across c and 0.00 along c). That is summed over the 2 transitions within about 0.03 eV of the lowest.", "Some polarisation reaches 1 per μm at 1.92 eV, and at 2.64 eV all of them do, a spread of 0.72 eV. By axis, it is first reached at 1.92 eV across c and 2.64 eV along c.", "Up to 9 eV, the mean ε₂, smoothed by 0.1 eV, has peaks of 13 at 3.1 eV, 14 at 3.8 eV and 2.8 at 7.4 eV.", "Light of 589 nm lies above the direct gap, so the index there is the real part of a complex one, which we haven't tested and which can change fast with the wavelength. The mean index rises by 0.3909 from 656 to 486 nm, for an Abbe number of 6.1, which doesn't count, since the crystal absorbs at or near those wavelengths.", "Sunlight (AM1.5G) offers 17.0 mA/cm² above the band gap of 1.90 eV, of which a film 500 nm thick on a mirror, with no reflection at its front, absorbs 16.0. With only the radiative loss of a perfect absorber with that gap, a film's efficiency would be 23.6%.", "Spin–orbit coupling, which is left out, narrows the band gap by 0.06 eV, and may move the onsets by as much."]}, "run_times": {"this_property": ["HSE06 single point with band energies (8 atoms, 50 k-points, bands at 4 k-points): 26 s on 16 vCPUs (Intel Xeon).", "r²SCAN+rVV10 single point with independent-particle optics (8 atoms, 108 k-points, 99 bands, k·p interpolation between the k-points): 46 s on 4 vCPUs (Intel Xeon).", "r²SCAN+rVV10 single point with independent-particle optics (8 atoms, 108 k-points, 1 k-point for the optics, 16 empty bands): 23 s on 4 vCPUs (Intel Xeon).", "Together these used 12 vCPU-minutes."]}}